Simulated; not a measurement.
{"subject": "Diffusion of one Mg adatom on bare NiAl(110)", "series": ["Adatoms on bare NiAl(110), in which the adatom changes", "Mg adatoms on bare faces of compounds and semiconductors, in which the substrate changes"], "substrate": "The cell has Al₃₂Ni₃₂ and one adatom, in 11.43 × 9.90 Å at 125°, and is 21.6 Å high. The slab was cut from the bulk crystal, with 4 atomic layers. The lowest 2 are held at the bulk's places. Its lattice constants are r²SCAN+rVV10's. The clean slab was relaxed in each semilocal method, also from one random shake, which found nothing lower by over 0.02 eV.", "method": {"r²SCAN+rVV10": "Plane-wave PAW in the DFT code, with a cutoff of 510 eV (the middle of a smooth one), 3 × 3 k-points centred on Γ, Gaussian smearing of 0.15 eV extrapolated to zero, and a dipole correction. Sites and saddles were run without spin, unless a test of each found a lower magnetic state. Each site and saddle is converged to 0.03 eV/Å on DFT's own forces, and each saddle's DFT curvature along its path is negative or nearly zero, unless a doubt says otherwise. Forces had an SCF tolerance of 1e-6 eV an atom, which is looser than the default. Each energy had the default, and the program's search for lower electronic states.", "rev-vdW-DF2": "Converged in the same way in the same cell, with a cutoff of 420 eV. Its points began at r²SCAN+rVV10's, and it had no search of its own for other sites or paths.", "RPBE": "Converged in the same way in the same cell, with a cutoff of 420 eV. Its points began at r²SCAN+rVV10's, and it had no search of its own for other sites or paths.", "search": "The learned potential PET-OMat-S v1.0.0, corrected to this case's 13 r²SCAN+rVV10 points, proposed the structures. From 5 unlike places it found 1 site and traced 2 paths between sites. Exchange with the surface's atoms isn't covered. Every energy here is DFT's, but which sites a saddle joins, and the stability of each point in other directions, rest on that corrected potential.", "left_out": "The energies have no zero-point or thermal part, and no spin–orbit coupling. The cell is neutral, and the surface has no defects but those named."}, "known_errors": ["Against 87 measured barriers on flat faces, mostly of metals, r²SCAN+rVV10's median error is 26% (0.08 eV), more often too high than too low, which misses our mark of 20%. Between cases that share an adatom or a substrate and differ by over 0.1 eV, it has the right order in 169 of 186 pairs, with a mean error of 47% of the mean difference. The measurements have errors too, and those of different laboratories sometimes differ severalfold. Only 9 of them aren't on metals (Ge(001), Si(001), TiO2(110), graphene), and there the median error is 31% (0.09 eV), or 26% in PBEsol.", "Against 26 measured adsorption energies of metal atoms, nearly all on metals, r²SCAN+rVV10's median error is 26% (0.53 eV; always guessing the measured median gives 15%), and it binds too strongly in 21. That misses our mark of 10%.", "A harder search from other starts, begun on another potential, was made for 19 random cases of this sort (4 slower ones, on the less symmetric faces above all, had not ended, and may do worse). It changed 1 of 18 barriers by over 0.03 eV (+0.12 eV), and 3 more had a value in only one of the searches. Rearranged structures are only met by chance, and it met one over 0.1 eV below the usual search's lowest in 4 of those cases. In one its lowest site was 0.1 eV (3%) lower.", "Thicker or wider slabs of this sort weren't tried with an adatom."], "meanings": "An adsorption energy is from the clean slab and the free atom, and is negative where the atom binds. A barrier for hopping is the highest saddle on the lowest route that was found from the adatom's lowest site to a copy of it, less that site's energy. A structure counts as rearranged, and not as a site, if an atom of the slab has left its place, or if the adatom lies over 2 Å below where it would touch the slab from above (by covalent radii).", "energies_eV": {"barrier for hopping, in the easiest direction": {"r²SCAN+rVV10": 0.307, "rev-vdW-DF2": 0.25, "RPBE": 0.247}, "barrier for hopping, in any other direction": {"r²SCAN+rVV10": 0.577, "rev-vdW-DF2": 0.506, "RPBE": 0.459}, "adsorption energy": {"r²SCAN+rVV10": -2.05, "rev-vdW-DF2": -1.613, "RPBE": -1.354}}, "agreement_between_methods": ["The barrier for hopping spans 0.060 eV among these 3 methods, or 22% of their mean size.", "The adsorption energy spans 0.696 eV among these 3 methods, or 42% of their mean size.", "They agree on the sign of each energy that more than one of them gives."], "rates_per_second": {"about": "At 25, 100, 250 and 400 °C, for crossing one copy of that saddle from the site that its barrier counts from, by transition-state theory with no tunnelling or recrossing. Every method takes r²SCAN+rVV10's prefactors, which treat the adatom alone, on a held slab, as a quantum harmonic oscillator. The prefactors haven't been checked against measurements, and an error of 0.1 eV in a barrier changes a rate 49-fold at 25 °C and 5.6-fold at 400 °C.", "hopping, in the easiest direction": {"prefactor": "1.2e13, 1.2e13, 1.2e13, 1.2e13 (from vibrations of 3.7, 4.2 and 7.8 THz at the site, and 1.4 and 7.6 THz across the saddle)", "r²SCAN+rVV10": "7.7e7, 8.4e8, 1.3e10, 5.8e10", "rev-vdW-DF2": "7.0e8, 4.9e9, 4.5e10, 1.5e11", "RPBE": "7.9e8, 5.4e9, 4.8e10, 1.6e11", "fastest_over_slowest": "10, 6.5, 3.8, 2.8"}, "hopping, in any other direction": {"prefactor": "3.8e12, 3.8e12, 3.7e12, 3.7e12 (from vibrations of 3.7, 4.2 and 7.8 THz at the site, and 4.7 and 7.0 THz across the saddle)", "r²SCAN+rVV10": "6.7e2, 6.0e4, 1.0e7, 1.8e8", "rev-vdW-DF2": "1.1e4, 5.5e5, 5.0e7, 6.1e8", "RPBE": "6.6e4, 2.4e6, 1.4e8, 1.4e9", "fastest_over_slowest": "99, 39, 14, 7.6"}}, "routes_in_r²SCAN+rVV10": {"barrier for hopping, in the easiest direction": "The route runs along [001]. On the corrected potential the route has 1 move, of 2.9 Å, and advances by (2.9, 0.0) Å.", "barrier for hopping, in any other direction": "The route runs across [001]. On the corrected potential the route has 1 move, of 4.0 Å, and advances by (0.0, -4.0) Å."}, "sites_and_saddles_in_r²SCAN+rVV10": {"lowest site": {"nearest_neighbours_A": "2 Ni at 2.49, 2 Al at 2.87", "height_over_the_clean_slab's_outermost_atom_A": 1.89, "most_displaced_atom_of_the_slab": "Al, by 0.10 Å", "adatom's_Bader_charge_e": 1.21, "adatom's_Hirshfeld_moment_muB": 0.0, "change_in_the_work_function_eV": -1.03, "atoms_around_the_adatom_A": "Mg 0.00 0.00 0.00; Ni 1.43 0.00 -2.03; Ni -1.44 0.00 -2.03; Al 0.00 2.09 -1.96; Al 0.00 -2.09 -1.96; Al 2.85 2.02 -1.89; Al 2.85 -2.02 -1.89; Al -2.85 2.02 -1.89; Al -2.85 -2.02 -1.89; Al 0.00 0.00 -3.98"}, "saddle of the hop in the easiest direction": {"energy_over_the_lowest_site_eV": 0.307, "nearest_neighbours_A": "1 Ni at 2.30", "height_over_the_clean_slab's_outermost_atom_A": 2.05, "most_displaced_atom_of_the_slab": "Ni, by 0.05 Å", "adatom's_Bader_charge_e": 1.05, "adatom's_Hirshfeld_moment_muB": 0.24, "cell's_moment_muB": 0.29, "change_in_the_work_function_eV": -0.96, "adatom's_rough_share_of_the_motion_along_the_path": 0.96, "atoms_around_the_adatom_A": "Mg 0.00 0.00 0.00; Ni 0.00 0.09 -2.30; Al -1.43 -1.96 -2.08; Al 1.44 -1.96 -2.08; Al -1.43 2.13 -2.07; Al 1.43 2.13 -2.07; Ni -2.83 0.09 -2.21; Ni 2.84 0.09 -2.21"}, "saddle of the hop in another direction": {"energy_over_the_lowest_site_eV": 0.577, "nearest_neighbours_A": "2 Al at 2.67, 1 Ni at 2.85, 1 Ni at 2.86", "height_over_the_clean_slab's_outermost_atom_A": 2.02, "most_displaced_atom_of_the_slab": "Al, by 0.20 Å", "adatom's_Bader_charge_e": 1.1, "adatom's_Hirshfeld_moment_muB": 0.0, "change_in_the_work_function_eV": -0.97, "adatom's_rough_share_of_the_motion_along_the_path": 0.96, "atoms_around_the_adatom_A": "Mg 0.00 0.00 0.00; Al -1.56 0.00 -2.17; Al 1.56 0.00 -2.17; Ni 0.00 1.93 -2.10; Ni 0.00 -1.93 -2.10; Ni 0.00 0.00 -4.14; Ni -2.91 2.04 -2.20; Ni -2.91 -2.04 -2.20; Ni 2.91 2.04 -2.20; Ni 2.91 -2.04 -2.20"}}, "clean_surface": {"work_function_eV": {"r²SCAN+rVV10": 4.87, "rev-vdW-DF2": 4.87, "RPBE": 4.61}, "top_layer's_d_band_centre_from_the_Fermi_level_eV": {"r²SCAN+rVV10": {"Ni": -1.64}}}, "free_atom": {"moment_muB": {"r²SCAN+rVV10": 0.0, "rev-vdW-DF2": 0.0, "RPBE": 0.0}}, "run_times": ["r²SCAN+rVV10 relaxation of a clean slab (64 atoms): 407 s on 16 vCPUs (AMD EPYC).", "search for sites and paths on the learned potential PET-OMat-S v1.0.0 (65 atoms): 42 s on 8 vCPUs (Intel Xeon).", "r²SCAN+rVV10 single points that steer the search in the DFT code, 2 runs (65 atoms): 12 to 15 s each on one H100.", "search for sites and paths on the learned potential PET-OMat-S v1.0.0, corrected to the DFT points so far, 2 runs (65 atoms): 116 to 137 s each on 8 vCPUs (AMD EPYC, Intel Xeon).", "r²SCAN+rVV10 points that settle a minimum, and its search for lower states, in the DFT code (65 atoms): 38 s on one H100.", "r²SCAN+rVV10 points that settle a saddle, and its search for lower states, in the DFT code, 2 runs (65 atoms): 39 to 51 s each on one H100.", "r²SCAN+rVV10 single point of a clean slab, with the search for lower states, in the DFT code (64 atoms): 502 s on 16 vCPUs (AMD EPYC).", "r²SCAN+rVV10 states of a free atom in the DFT code (1 atoms): 47 s on 8 vCPUs (AMD EPYC).", "r²SCAN+rVV10 single points for the adatom's vibrations in the DFT code, 3 runs (65 atoms): 20 to 29 s each on one H100.", "rev-vdW-DF2 relaxation of a clean slab, 2 runs (64 atoms): 36 to 160 s each on 16 vCPUs (AMD EPYC).", "rev-vdW-DF2 single point of a clean slab, with the search for lower states, in the DFT code (64 atoms): 246 s on 16 vCPUs (Intel Xeon).", "rev-vdW-DF2 states of a free atom in the DFT code (1 atoms): 15 s on 8 vCPUs (AMD EPYC).", "rev-vdW-DF2 points that settle a minimum, and its search for lower states, in the DFT code (65 atoms): 32 s on one H100.", "rev-vdW-DF2 points that settle a saddle, and its search for lower states, in the DFT code, 2 runs (65 atoms): 25 to 36 s each on one H100.", "RPBE relaxation of a clean slab, 2 runs (64 atoms): 27 to 177 s each on 16 vCPUs (AMD EPYC).", "RPBE single point of a clean slab, with the search for lower states, in the DFT code (64 atoms): 148 s on 16 vCPUs (AMD EPYC).", "RPBE states of a free atom in the DFT code (1 atoms): 7 s on 8 vCPUs (AMD EPYC).", "RPBE points that settle a minimum, and its search for lower states, in the DFT code (65 atoms): 32 s on one H100.", "RPBE points that settle a saddle, and its search for lower states, in the DFT code, 2 runs (65 atoms): 36 to 38 s each on one H100."]}